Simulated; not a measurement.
{"formula": "MnPt2Au", "space_group": "I4/mmm", "property": "Mössbauer parameters", "of": {"nucleus": "197Au"}, "method": {"name": "r²SCAN", "program": "dft", "known_error": "Those of linear gold(I) were 11 to 38% too small, and those of square-planar gold(III) up to 1.9 mm/s off, most of all where the measured one is near zero. These runs use the DFT code's usual PAW data, as the ground state did."}, "notes": ["The hyperfine field rests on the calculated magnetic order, leaves out its orbital and dipolar parts, which can be as large, and isn't given as a value. It has hardly been tested at this nucleus, and may be several times off.", "Spin–orbit coupling is left out, which can move the gradients at and beside Pt and Au. In our tests it moved some heavy elements' by next to nothing, and Bi's in Bi₂Se₃ by over half.", "The gradients are those of the magnetic state, whose order, uneven filling of the orbitals or slight distortion can give a site a gradient or an asymmetry that the structure's symmetry forbids.", "The remaining notes are on the crystal's structure and ground state.", "r²SCAN can give a metal moments that are too large, or that the real one lacks, and can choose the wrong order."], "structure": {"cell": {"a": 3.977, "c": 7.902}, "sites": [["Mn", "2a", 0, 0, 0], ["Pt", "4d", 0, 0.5, 0.25], ["Au", "2b", 0, 0, 0.5]], "relaxed_in": "r²SCAN", "starting_structure": "a calculated one from the Alexandria database"}, "values": {"sites": {"Au": {"isomer_shift_mm_per_s": null, "quadrupole_splitting_mm_per_s": -1.22, "Vzz_1e21_V_per_m2": -11.5, "asymmetry": 0, "Vzz_axis": "along c", "contact_hyperfine_field_T": null}}}, "ground_state": {"method": "r²SCAN", "program": "dft", "energy_above_hull_meV_per_atom": 60, "magnetic_order": "antiferromagnetic"}, "notes_on_the_results": {"notes": ["The parameters are for atoms at rest. Velocities are for the γ ray of 77.3 keV. The splitting has the sign of eQVzz, for the ground level's tabulated quadrupole moment Q of +547 mb (Stone, IAEA, INDC(NDS)-0833, 2021).", "At Au the isomer shift comes out as +1.36 mm/s.", "At Au the calculation gives a contact hyperfine field of size 6.0 T.", "By Löwdin's projections in the DFT code, Au's d orbitals hold 9.69 electrons, and dxy + dx²−y² − (dxz + dyz)/2 − dz² is +0.01, with z along the axis of Vzz. These counts move charge from anions to cations, so they compare only between sites with like neighbours, and to about 0.03 electron. A positive imbalance makes Vzz more positive, but uneven p orbitals, which aren't counted, often outweigh it.", "The isomer shift is against a source in Pt, from the density at the nucleus by a straight line that is fitted to the measured shifts of 12 sites. It misses those by nearly a fifth of their range, so the shift isn't given as a value."]}, "run_times": {"this_property": ["r²SCAN single point with electric field gradients (8 atoms, 3,150 k-points, spin-polarised): 28 s on 16 vCPUs (Intel Xeon).", "r²SCAN single point with electric field gradients on a coarser k-mesh as a check (8 atoms, 1,536 k-points, spin-polarised): 68 s on 4 vCPUs (Intel Xeon).", "r²SCAN single point (8 atoms, 810 k-points, spin-polarised): 62 s on 4 vCPUs (Intel Xeon).", "Together these used 16 vCPU-minutes."]}}